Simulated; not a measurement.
{"formula": "CaLaAgAu", "space_group": "F-43m", "property": "Bader charges", "method": {"name": "r²SCAN, with Bader's analysis of the density", "program": "our DFT code", "known_error": "In our tests on over 100 crystals, our DFT code's and VASP's mean charges of an element differed by 0.01 e in the median, and by about 0.3 e at most, in perchlorates, where our DFT code's match a calculation with all the electrons."}, "notes": ["A Bader charge is not an oxidation state: in a salt it's usually smaller, and in an alloy it also counts how the atoms share the space.", "Our own script averages the atoms' charges, and gives any maximum of the density on a bond between two like atoms of a non-metal or metalloid to those atoms.", "Electrons between the atoms, as in an electride, count as an atom's unless the density has a maximum there.", "The values leave out spin–orbit coupling."], "structure": {"cell": {"a": 7.43}, "sites": [["Ca", "4a", 0, 0, 0], ["La", "4b", 0.5, 0.5, 0.5], ["Ag", "4c", 0.25, 0.25, 0.25], ["Au", "4d", 0.75, 0.75, 0.75]], "relaxed_in": "r²SCAN", "starting_structure": "a calculated one from the Alexandria database"}, "values": {"mean_charges_e": {"Ca": 1.36, "La": 1.42, "Ag": -1.14, "Au": -1.63}, "mean_basin_volumes_Å3": {"Ca": 14.6, "La": 23.6, "Ag": 30.1, "Au": 34.3}}, "ground_state": {"method": "r²SCAN", "program": "our DFT code", "energy_above_hull_meV_per_atom": 16, "magnetic_order": "none"}, "run_times": {"this_property": ["Our DFT code, r²SCAN single point with Bader charges (4 atoms, 13×13×13 k-mesh): 14 s on 4 vCPUs (AMD EPYC)."]}}